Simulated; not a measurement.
{"formula": "Th2Fe2Si2C", "space_group": "C2/m", "property": "band gap", "method": {"name": "HSE06, without phonons or spin–orbit coupling", "program": "dft", "known_error": "In our tests HSE06 closed several narrow gaps, of up to 0.3 eV, and an optical one of 0.75 eV. A zero can also be false where the real crystal has a lower symmetry."}, "notes": ["The remaining notes are on the crystal's structure and ground state.", "r²SCAN can give a metal moments that are too large, or that the real one lacks, and can choose the wrong order."], "caution": "The crystal's structure or ground state is in some doubt; see the notes after the results.", "values": {"band_gap_eV": 0.0}, "structure": {"cell": {"a": 11.032, "b": 4.022, "c": 7.077, "beta": 129.65}, "sites": [["Th", "4i", 0.4439, 0, 0.7041], ["Fe", "4i", 0.1948, 0, 0.0835], ["Si", "4i", 0.1711, 0, 0.7236], ["C", "2a", 0, 0, 0]], "relaxed_in": "r²SCAN", "starting_structure": "a calculated one from the Materials Project"}, "ground_state": {"method": "r²SCAN", "program": "dft", "energy_above_hull_meV_per_atom": 0, "band_gap_eV": 0.0, "band_gap_with_spin_orbit_eV": 0.0, "magnetic_order": "antiferromagnetic"}, "notes_on_the_results": {"notes": ["The remaining notes are on the crystal's structure and ground state.", "In its magnetic order, a distortion strains the crystal by up to 0.3% and shifts atoms by up to 0.01 Å, which is averaged out in the structure that is given."]}, "run_times": {"this_property": ["HSE06 single point with band energies (14 atoms, 100 k-points, bands at 17 k-points, spin-polarised): 64 s on 32 vCPUs (Intel Xeon).", "HSE06 single point (14 atoms, 100 k-points, spin-polarised): 54 s on 32 vCPUs (Intel Xeon).", "Together these used 63 vCPU-minutes."]}}